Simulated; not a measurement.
{"series": "Core levels after adsorption of Zr(NMe2)4 on the bare (100) faces of group IV", "what_changes": "the crystal", "about": "These values are gathered from the members' own records, and the series may have further members that aren't given here. A pair of members is compared in the methods that have both. The methods disagree on it if two put it in opposite orders, each by more than any stated margin, and it's otherwise too close to tell if one is within that margin. Signs are counted likewise. A percentage is null where the mean size is within the margin. Agreement between methods doesn't show that they're right.", "quantities": [{"quantity": "Zr 3d5/2 binding energy from the clean face's vacuum level, in eV", "methods_and_checks": ["Plane-wave PAW DFT in VASP 6.6.1, as the difference of total energies with and without a core hole, corrected on a surface for the hole's periodic images. Each functional takes the same structure, which r²SCAN+rVV10 in our DFT code relaxed, mostly from a learned potential's proposal. Each element's binding energies are tied to one measured line, so the functionals' agreement on their size shows little, and it's their changes between members that test them. The runs have a frozen core, and on our test molecules r²SCAN's 2p shifts of Al, Si, P and S were on average 6 to 7% larger than all-electron PySCF's, by up to 0.6 eV, and some metals' were off by as large a share or more. A small shift whose initial- and final-state parts nearly cancel can be off by a larger one. A member with unlike atoms of an element gives the sort that its note names. Unless the quantity names an element, that atom can be of another element from one member to the next, as the one that binds comes first. Outside metals each face has its own zero, its vacuum level, so a change of binding energy between faces includes that of their potentials, and spectra wouldn't show it as it stands. Members can differ in their site and coverage, and their own records have the known errors."], "members": [{"member": "bare Si(100), with buckled dimers (p(2×2))", "note": "3d5/2 of Zr in Zr(NMe2)4, bonded to 4 N, and to 2 Si of the surface; its own record has a doubt; its sort is unchecked against measurements. Its energy was slow to settle, probably as electrons drifted into a level that the hole pulls down, so every functional's value may include some or all of that transfer.", "HSE06": 185.71, "PBEsol": 185.31}, {"member": "bare Ge(100), with buckled dimers (p(2×2))", "note": "3d5/2 of Zr in Zr(NMe2)4, bonded to 4 N, and to 2 Ge of the surface; its own record has a doubt; its sort is unchecked against measurements. Its energy was slow to settle, probably as electrons drifted into a level that the hole pulls down, so every functional's value may include some or all of that transfer.", "HSE06": 185.73, "PBEsol": 185.37}]}, {"quantity": "shift from free Zr(NMe2)4's Zr bonded to 4 N, in eV", "methods_and_checks": ["Plane-wave PAW DFT in VASP 6.6.1, as the difference of total energies with and without a core hole, corrected on a surface for the hole's periodic images. Each functional takes the same structure, which r²SCAN+rVV10 in our DFT code relaxed, mostly from a learned potential's proposal. Each element's binding energies are tied to one measured line, so the functionals' agreement on their size shows little, and it's their changes between members that test them. The runs have a frozen core, and on our test molecules r²SCAN's 2p shifts of Al, Si, P and S were on average 6 to 7% larger than all-electron PySCF's, by up to 0.6 eV, and some metals' were off by as large a share or more. A small shift whose initial- and final-state parts nearly cancel can be off by a larger one. A member with unlike atoms of an element gives the sort that its note names. Unless the quantity names an element, that atom can be of another element from one member to the next, as the one that binds comes first. Outside metals each face has its own zero, its vacuum level, so a change of binding energy between faces includes that of their potentials, and spectra wouldn't show it as it stands. Members can differ in their site and coverage, and their own records have the known errors."], "members": [{"member": "bare Si(100), with buckled dimers (p(2×2))", "note": "3d5/2 of Zr in Zr(NMe2)4, bonded to 4 N, and to 2 Si of the surface; counted from free Zr(NMe2)4's Zr bonded to 4 N; its own record has a doubt; its sort is unchecked against measurements. Its energy was slow to settle, probably as electrons drifted into a level that the hole pulls down, so every functional's value may include some or all of that transfer.", "HSE06": 0.49, "PBEsol": 0.38}, {"member": "bare Ge(100), with buckled dimers (p(2×2))", "note": "3d5/2 of Zr in Zr(NMe2)4, bonded to 4 N, and to 2 Ge of the surface; counted from free Zr(NMe2)4's Zr bonded to 4 N; its own record has a doubt; its sort is unchecked against measurements. Its energy was slow to settle, probably as electrons drifted into a level that the hole pulls down, so every functional's value may include some or all of that transfer.", "PBEsol": 0.44}]}, {"quantity": "N 1s binding energy from the clean face's vacuum level, in eV", "methods_and_checks": ["Plane-wave PAW DFT in VASP 6.6.1, as the difference of total energies with and without a core hole, corrected on a surface for the hole's periodic images. Each functional takes the same structure, which r²SCAN+rVV10 in our DFT code relaxed, mostly from a learned potential's proposal. Each element's binding energies are tied to one measured line, so the functionals' agreement on their size shows little, and it's their changes between members that test them. The runs have a frozen core, and on our test molecules r²SCAN's 2p shifts of Al, Si, P and S were on average 6 to 7% larger than all-electron PySCF's, by up to 0.6 eV, and some metals' were off by as large a share or more. A small shift whose initial- and final-state parts nearly cancel can be off by a larger one. A member with unlike atoms of an element gives the sort that its note names. Unless the quantity names an element, that atom can be of another element from one member to the next, as the one that binds comes first. Outside metals each face has its own zero, its vacuum level, so a change of binding energy between faces includes that of their potentials, and spectra wouldn't show it as it stands. Members can differ in their site and coverage, and their own records have the known errors."], "members": [{"member": "bare Si(100), with buckled dimers (p(2×2))", "note": "1s of N in Zr(NMe2)4, bonded to 2 C and Zr, and to Si of the surface; its sort is unchecked against measurements", "r²SCAN": 404.25, "HSE06": 404.29, "PBEsol": 404.29}, {"member": "bare Ge(100), with buckled dimers (p(2×2))", "note": "1s of N in Zr(NMe2)4, bonded to 2 C and Zr, and to Ge of the surface; its sort is unchecked against measurements", "r²SCAN": 403.71, "HSE06": 403.71, "PBEsol": 403.76}], "agreement": {"margin": 0.1, "all methods": {"on_each_member's_sign": {"agree": 2, "disagree": 0}, "on_each_pair's_order": {"agree": 1, "disagree": 0}}, "HSE06 against r²SCAN": {"on_each_member's_sign": {"agree": 2, "disagree": 0}, "on_each_pair's_order": {"agree": 1, "disagree": 0}, "mean_difference": 0.02, "mean_absolute_difference_as_percent_of_the_mean_size": 0.0, "mean_absolute_difference_in_changes_between_members_as_percent_of_their_mean_size": 7.4}, "PBEsol against r²SCAN": {"on_each_member's_sign": {"agree": 2, "disagree": 0}, "on_each_pair's_order": {"agree": 1, "disagree": 0}, "mean_difference": 0.045, "mean_absolute_difference_as_percent_of_the_mean_size": 0.0, "mean_absolute_difference_in_changes_between_members_as_percent_of_their_mean_size": 1.9}}}, {"quantity": "shift from free Zr(NMe2)4's N bonded to 2 C and Zr, in eV", "methods_and_checks": ["Plane-wave PAW DFT in VASP 6.6.1, as the difference of total energies with and without a core hole, corrected on a surface for the hole's periodic images. Each functional takes the same structure, which r²SCAN+rVV10 in our DFT code relaxed, mostly from a learned potential's proposal. Each element's binding energies are tied to one measured line, so the functionals' agreement on their size shows little, and it's their changes between members that test them. The runs have a frozen core, and on our test molecules r²SCAN's 2p shifts of Al, Si, P and S were on average 6 to 7% larger than all-electron PySCF's, by up to 0.6 eV, and some metals' were off by as large a share or more. A small shift whose initial- and final-state parts nearly cancel can be off by a larger one. A member with unlike atoms of an element gives the sort that its note names. Unless the quantity names an element, that atom can be of another element from one member to the next, as the one that binds comes first. Outside metals each face has its own zero, its vacuum level, so a change of binding energy between faces includes that of their potentials, and spectra wouldn't show it as it stands. Members can differ in their site and coverage, and their own records have the known errors."], "members": [{"member": "bare Si(100), with buckled dimers (p(2×2))", "note": "1s of N in Zr(NMe2)4, bonded to 2 C and Zr, and to Si of the surface; counted from free Zr(NMe2)4's N bonded to 2 C and Zr; its sort is unchecked against measurements", "r²SCAN": 1.4, "HSE06": 1.41, "PBEsol": 1.27}, {"member": "bare Ge(100), with buckled dimers (p(2×2))", "note": "1s of N in Zr(NMe2)4, bonded to 2 C and Zr, and to Ge of the surface; counted from free Zr(NMe2)4's N bonded to 2 C and Zr; its sort is unchecked against measurements", "r²SCAN": 0.86, "HSE06": 0.83, "PBEsol": 0.75}], "agreement": {"margin": 0.1, "all methods": {"on_each_member's_sign": {"agree": 2, "disagree": 0}, "on_each_pair's_order": {"agree": 1, "disagree": 0}}, "HSE06 against r²SCAN": {"on_each_member's_sign": {"agree": 2, "disagree": 0}, "on_each_pair's_order": {"agree": 1, "disagree": 0}, "mean_difference": -0.01, "mean_absolute_difference_as_percent_of_the_mean_size": 1.8, "mean_absolute_difference_in_changes_between_members_as_percent_of_their_mean_size": 7.4}, "PBEsol against r²SCAN": {"on_each_member's_sign": {"agree": 2, "disagree": 0}, "on_each_pair's_order": {"agree": 1, "disagree": 0}, "mean_difference": -0.12, "mean_absolute_difference_as_percent_of_the_mean_size": 10.6, "mean_absolute_difference_in_changes_between_members_as_percent_of_their_mean_size": 3.7}}}, {"quantity": "C 1s binding energy from the clean face's vacuum level, in eV", "methods_and_checks": ["Plane-wave PAW DFT in VASP 6.6.1, as the difference of total energies with and without a core hole, corrected on a surface for the hole's periodic images. Each functional takes the same structure, which r²SCAN+rVV10 in our DFT code relaxed, mostly from a learned potential's proposal. Each element's binding energies are tied to one measured line, so the functionals' agreement on their size shows little, and it's their changes between members that test them. The runs have a frozen core, and on our test molecules r²SCAN's 2p shifts of Al, Si, P and S were on average 6 to 7% larger than all-electron PySCF's, by up to 0.6 eV, and some metals' were off by as large a share or more. A small shift whose initial- and final-state parts nearly cancel can be off by a larger one. A member with unlike atoms of an element gives the sort that its note names. Unless the quantity names an element, that atom can be of another element from one member to the next, as the one that binds comes first. Outside metals each face has its own zero, its vacuum level, so a change of binding energy between faces includes that of their potentials, and spectra wouldn't show it as it stands. Members can differ in their site and coverage, and their own records have the known errors."], "members": [{"member": "bare Si(100), with buckled dimers (p(2×2))", "note": "1s of C in Zr(NMe2)4, bonded to 3 H and N; its sort is unchecked against measurements", "r²SCAN": 290.97, "HSE06": 290.94, "PBEsol": 290.88}, {"member": "bare Ge(100), with buckled dimers (p(2×2))", "note": "1s of C in Zr(NMe2)4, bonded to 3 H and N; its sort is unchecked against measurements", "r²SCAN": 290.52, "HSE06": 290.48, "PBEsol": 290.38}], "agreement": {"margin": 0.1, "all methods": {"on_each_member's_sign": {"agree": 2, "disagree": 0}, "on_each_pair's_order": {"agree": 1, "disagree": 0}}, "HSE06 against r²SCAN": {"on_each_member's_sign": {"agree": 2, "disagree": 0}, "on_each_pair's_order": {"agree": 1, "disagree": 0}, "mean_difference": -0.035, "mean_absolute_difference_as_percent_of_the_mean_size": 0.0, "mean_absolute_difference_in_changes_between_members_as_percent_of_their_mean_size": 2.2}, "PBEsol against r²SCAN": {"on_each_member's_sign": {"agree": 2, "disagree": 0}, "on_each_pair's_order": {"agree": 1, "disagree": 0}, "mean_difference": -0.115, "mean_absolute_difference_as_percent_of_the_mean_size": 0.0, "mean_absolute_difference_in_changes_between_members_as_percent_of_their_mean_size": 11.1}}}, {"quantity": "shift from free Zr(NMe2)4's C bonded to 3 H and N, in eV", "methods_and_checks": ["Plane-wave PAW DFT in VASP 6.6.1, as the difference of total energies with and without a core hole, corrected on a surface for the hole's periodic images. Each functional takes the same structure, which r²SCAN+rVV10 in our DFT code relaxed, mostly from a learned potential's proposal. Each element's binding energies are tied to one measured line, so the functionals' agreement on their size shows little, and it's their changes between members that test them. The runs have a frozen core, and on our test molecules r²SCAN's 2p shifts of Al, Si, P and S were on average 6 to 7% larger than all-electron PySCF's, by up to 0.6 eV, and some metals' were off by as large a share or more. A small shift whose initial- and final-state parts nearly cancel can be off by a larger one. A member with unlike atoms of an element gives the sort that its note names. Unless the quantity names an element, that atom can be of another element from one member to the next, as the one that binds comes first. Outside metals each face has its own zero, its vacuum level, so a change of binding energy between faces includes that of their potentials, and spectra wouldn't show it as it stands. Members can differ in their site and coverage, and their own records have the known errors."], "members": [{"member": "bare Si(100), with buckled dimers (p(2×2))", "note": "1s of C in Zr(NMe2)4, bonded to 3 H and N; counted from free Zr(NMe2)4's C bonded to 3 H and N (the mean of 8 such atoms, at 290.89 eV in r²SCAN, which lie from 290.81 to 290.98); its sort is unchecked against measurements", "r²SCAN": 0.08, "HSE06": 0.03, "PBEsol": 0.01}, {"member": "bare Ge(100), with buckled dimers (p(2×2))", "note": "1s of C in Zr(NMe2)4, bonded to 3 H and N; counted from free Zr(NMe2)4's C bonded to 3 H and N (the mean of 8 such atoms, at 290.89 eV in r²SCAN, which lie from 290.81 to 290.98); its sort is unchecked against measurements", "r²SCAN": -0.37, "HSE06": -0.43, "PBEsol": -0.49}], "agreement": {"margin": 0.1, "all methods": {"on_each_member's_sign": {"agree": 1, "disagree": 0, "too_close_to_tell": 1}, "on_each_pair's_order": {"agree": 1, "disagree": 0}}, "HSE06 against r²SCAN": {"on_each_member's_sign": {"agree": 1, "disagree": 0, "too_close_to_tell": 1}, "on_each_pair's_order": {"agree": 1, "disagree": 0}, "mean_difference": -0.055, "mean_absolute_difference_as_percent_of_the_mean_size": 24.4, "mean_absolute_difference_in_changes_between_members_as_percent_of_their_mean_size": 2.2}, "PBEsol against r²SCAN": {"on_each_member's_sign": {"agree": 1, "disagree": 0, "too_close_to_tell": 1}, "on_each_pair's_order": {"agree": 1, "disagree": 0}, "mean_difference": -0.095, "mean_absolute_difference_as_percent_of_the_mean_size": 42.2, "mean_absolute_difference_in_changes_between_members_as_percent_of_their_mean_size": 11.1}}}, {"quantity": "shift from the substrate's own line, of a surface atom that the species has changed, in eV", "methods_and_checks": ["Plane-wave PAW DFT in VASP 6.6.1, as the difference of total energies with and without a core hole, corrected on a surface for the hole's periodic images. Each functional takes the same structure, which r²SCAN+rVV10 in our DFT code relaxed, mostly from a learned potential's proposal. Each element's binding energies are tied to one measured line, so the functionals' agreement on their size shows little, and it's their changes between members that test them. The runs have a frozen core, and on our test molecules r²SCAN's 2p shifts of Al, Si, P and S were on average 6 to 7% larger than all-electron PySCF's, by up to 0.6 eV, and some metals' were off by as large a share or more. A small shift whose initial- and final-state parts nearly cancel can be off by a larger one. A member with unlike atoms of an element gives the sort that its note names. Unless the quantity names an element, that atom can be of another element from one member to the next, as the one that binds comes first. Outside metals each face has its own zero, its vacuum level, so a change of binding energy between faces includes that of their potentials, and spectra wouldn't show it as it stands. Members can differ in their site and coverage, and their own records have the known errors."], "members": [{"member": "bare Si(100), with buckled dimers (p(2×2))", "note": "2p3/2 of surface Si bonded to 3 Si, and to N of the species; its sort is unchecked against measurements", "r²SCAN": 0.49, "PBEsol": 0.43}, {"member": "bare Ge(100), with buckled dimers (p(2×2))", "note": "3d5/2 of surface Ge bonded to 3 Ge, and to N of the species; its sort is unchecked against measurements", "r²SCAN": 0.22, "HSE06": 0.24, "PBEsol": 0.18}]}]}